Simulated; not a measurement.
{"formula": "Y2TiFeSi2", "space_group": "P-4m2", "property": "electric field gradients and quadrupole couplings", "method": {"name": "r²SCAN", "program": "dft", "known_error": "In our tests on 74 crystals, none a known magnet or with a U, 83 quadrupole couplings lay typically 10% from the measured ones, but small ones can be far off, and in four salts with nearly degenerate d orbitals Fe's Mössbauer splittings were mostly 1.6 to 3 times too large."}, "notes": ["The gradients are for atoms at rest. Vzz is the tensor's principal value of largest size. A coupling is the size of eQVzz/h, for the isotope's tabulated quadrupole moment Q (Stone, IAEA, INDC(NDS)-0833, 2021).", "The remaining notes are on the crystal's structure and ground state.", "r²SCAN puts the magnetic metals Cr, Fe and Co too low in energy beside many of their compounds, so one that has been made can seem unstable, most of all where that element is among its competing phases.", "r²SCAN can give a metal moments that are too large, or that the real one lacks, and can choose the wrong order."], "caution": "Some of these results are doubtful; see the notes after them.", "values": {"sites": {"Y": {"Vzz_1e21_V_per_m2": -0.52, "asymmetry": 0.52}, "Ti": {"Vzz_1e21_V_per_m2": -0.14, "asymmetry": 0.51, "Vzz_axis": "along c", "isotope": "49Ti", "quadrupole_coupling_size_MHz": 0.859, "highest_NQR_line_MHz": 0.179}, "Fe": {"Vzz_1e21_V_per_m2": 2.05, "asymmetry": 0.09}, "Si": {"Vzz_1e21_V_per_m2": -2.08, "asymmetry": 0.36}}}, "structure": {"cell": {"a": 3.955, "c": 7.446}, "sites": [["Y", "2g", 0, 0.5, 0.3453], ["Ti", "1a", 0, 0, 0], ["Fe", "1b", 0.5, 0.5, 0], ["Si", "2g", 0, 0.5, 0.7766]], "relaxed_in": "r²SCAN", "starting_structure": "a calculated one from the Open Quantum Materials Database"}, "ground_state": {"method": "r²SCAN", "program": "dft", "energy_above_hull_meV_per_atom": 55, "magnetic_order": "ferrimagnetic", "kind_of_order_is_decided_in_this_method": false}, "notes_on_the_results": {"notes": ["At Y, Fe and Si, a coarser mesh of k-points may change the gradient by up to a quarter, or by 0.04 × 10²¹ V/m² where it is small.", "The gradients are those of the magnetic state, whose order, uneven filling of the orbitals or slight distortion can give a site a gradient or an asymmetry that the structure's symmetry forbids. Where it makes a site's atoms differ, the largest is given. Vzz runs from −0.52 to +0.50 at Y and from −2.08 to −1.95 at Si. An NQR line leaves out the hyperfine field of that order, which would split it.", "The remaining notes are on the crystal's structure and ground state.", "The magnetic order is undecided, since the lowest states are too close to rank with confidence.", "A distortion to a lower symmetry shifts atoms by up to 0.02 Å, which is averaged out in the structure that is given."]}, "run_times": {"this_property": ["r²SCAN single point with electric field gradients, 2 runs (24 atoms, spin-polarised): 88 s (196 k-points) and 2.4 min (512 k-points) on 16 vCPUs (AMD EPYC)."]}}